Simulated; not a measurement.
{"formula": "DyCrO4", "space_group": "I4_122", "property": "dielectric response", "method": {"name": "r²SCAN+U (U = 1 eV on Cr) finite displacements for the vibrations and the Born charges, by forces and Berry phases, and HSE06 perturbation theory for the electronic permittivity, at 0 K, in its magnetic order", "program": "our DFT code", "known_error": "In our tests of this method on magnetic insulators in which HSE06 gave a value, most of them with a U, the electronic permittivity was typically 5% from the measured one (12 crystals, whose mean errors reached 10%), and the static one typically 7% (15, many measured at room temperature, whose mean errors reached 21%), but no tested crystal had 4f in the core."}, "notes": ["Perturbation theory here doesn't take r²SCAN with spin, so the electronic permittivity is HSE06's, on the same structure.", "The indices and the reflectance, at normal incidence, hold well below the gap and above the vibrations, and the polarisability is by Clausius and Mossotti's relation. A single permittivity is a mean over directions, and the single index and the reflectance follow from the mean electronic permittivity. The principal indices are listed lowest first, and the birefringence is their spread.", "Tensors have x along a and y in the plane of a and b, and a Born tensor is that of the atom at its site's listed position, with a row for each direction of the field.", "The listed frequencies are harmonic, at Γ and transverse, with each degenerate set given once. Stability away from Γ wasn't calculated.", "The static permittivity is for a cell that keeps its shape, so it leaves out any part from a piezoelectric strain.", "The remaining notes are on the crystal's structure and ground state.", "Dy is calculated as trivalent, with its 4f electrons held in the core, so their moment and levels are left out. Its PAW file is pslibrary's, regenerated with an added f projector that was set by agreement with VASP.", "r²SCAN+U can choose the wrong magnetic order, or give one to a crystal that really has none.", "With a U, an order of the d orbitals can distort a crystal far more than it really does."], "caution": "Some of these results are doubtful; see the notes after them.", "values": {"static_permittivity": 13.2, "electronic_permittivity": 4.08, "ionic_permittivity": 9.1, "refractive_index": 2.02, "principal_refractive_indices": [1.946, 1.946, 2.164], "birefringence": 0.218, "reflectance_below_the_gap": 0.114, "electronic_polarisability_Å3_per_formula_unit": 9.52, "static_permittivity_tensor": [[9.92, 0, 0], [0, 9.92, 0], [0, 0, 19.7]], "electronic_permittivity_tensor": [[3.79, 0, 0], [0, 3.79, 0], [0, 0, 4.68]], "born_charges_e": [{"site": "Dy", "mean": 4.5, "tensor": [[4.2, -0.35, 0], [-0.35, 4.2, 0], [0, 0, 5.12]]}, {"site": "Cr", "mean": 3.85, "tensor": [[3.22, 0.73, 0], [0.73, 3.22, 0], [0, 0, 5.1]]}, {"site": "O", "mean": -2.09, "tensor": [[-0.82, 0.31, 0.11], [0.17, -2.89, -1.17], [-0.07, -1.13, -2.55]]}], "infrared_active_frequencies_cm-1": [112, 157, 179, 181, 197, 250, 273, 302, 386, 402, 763, 797, 860], "permittivity_that_each_adds": [0.18, 0.09, 2.39, 0.25, 4.05, 0.02, 0.44, 0.01, 0.04, 0.17, 0.8, 0.55, 0.13], "other_optical_frequencies_cm-1": [88, 124, 244, 261, 321, 381, 432, 446, 798, 816, 900], "highest_polar_longitudinal_frequency_cm-1": 948}, "structure": {"cell": {"a": 7.106, "c": 6.232}, "sites": [["Dy", "4a", 0, 0, 0], ["Cr", "4b", 0, 0, 0.5], ["O", "16g", 0.005, 0.6829, 0.9243]], "relaxed_in": "r²SCAN+U (U = 1 eV on Cr)", "starting_structure": "a measured one from the Crystallography Open Database"}, "ground_state": {"method": "r²SCAN+U", "program": "our DFT code", "energy_above_hull_meV_per_atom": 0, "magnetic_order_without_4f_moments": "ferromagnetic"}, "notes_on_the_results": {"notes": ["Of the 9.10 that the ions add to the mean permittivity, 4.05 comes from the vibration at 197 cm⁻¹ (kinetic energy 57% O and 36% Dy), 2.39 from that at 179 cm⁻¹ (36% Dy, 35% O and 29% Cr) and 0.80 from that at 763 cm⁻¹ (74% O and 26% Cr). The lowest vibration that adds 0.1 or more is at 112 cm⁻¹ (78% Dy and 15% Cr), and adds 0.18. The polar vibrations' mean frequency, weighted by what each adds and taken over inverse squares, is 206 cm⁻¹.", "The lowest optical vibration's kinetic energy is 99% O, and the highest one's 100% O.", "Where the gap without exact exchange is narrow or closed, as it is here, HSE06's electronic permittivity can be far off.", "For comparison, the crystal was relaxed again and calculated wholly in PBEsol, with a U of 2.8 eV on Cr. Its volume there is 1.0% smaller. Its gap on the k-mesh is then 0.36 eV. That gives a mean electronic permittivity of 6.45 and a static one of 16.0, with the lowest vibration at 85 cm⁻¹. That relaxation, and any run in PBEsol with phonons or Berry phases, count in this record's times, but not in its values.", "The remaining notes are on the crystal's structure and ground state.", "The crystal's structure is within 0.1 Å of space group I4_1/amd.", "The crystal's relaxation began in space group I4_1/amd with 12 atoms in the primitive cell, and didn't keep that symmetry.", "In our tests on oxides of tetravalent or pentavalent Cr, so narrow a gap in r²SCAN with a U was typically a quarter of HSE06's. So it may be several times too narrow, though the only one that we could set against measurement was too wide."]}, "run_times": {"this_property": ["Our DFT code, r²SCAN+U finite-difference Γ-point phonons with their ground state (12 atoms, 256 k-points, spin-polarised): 11 min on 16 vCPUs (Intel Xeon).", "Our DFT code, r²SCAN+U single point with Berry-phase polarisation (12 atoms, 7×7×7 k-mesh, spin-polarised): 69 s on 4 vCPUs (Intel Xeon).", "Our DFT code, r²SCAN+U single point with Berry-phase polarisation, 10 runs (12 atoms, 7×7×7 k-mesh, spin-polarised): 31 s to 2.0 min each on 16 vCPUs, summing to 12 min.", "Our DFT code, HSE06 single point (12 atoms, 45 k-points, spin-polarised): 57 s on 16 vCPUs (AMD EPYC).", "Our DFT code, HSE06 DFPT permittivity and Born charges with their ground state (12 atoms, 45 k-points, spin-polarised): 13 min on 32 vCPUs (Intel Xeon).", "Our DFT code, PBEsol+U single point, 5 runs (12 atoms, spin-polarised): from 10 s (32 k-points, light settings) to 50 s (256 k-points) on 4 vCPUs (Intel Xeon), summing to 1.8 min.", "Our DFT code, PBEsol+U search for the lowest filling of the orbitals, 2 runs (12 atoms, 3×3×3 k-mesh, spin-polarised, light settings): 8 to 99 s each on 4 vCPUs (Intel Xeon).", "Our DFT code, PBEsol+U relaxation (12 atoms, 5×5×5 k-mesh, spin-polarised, 7 steps): 3.6 min on 4 vCPUs (Intel Xeon).", "Our DFT code, PBEsol+U relaxation (12 atoms, 256 k-points, spin-polarised, 2 steps): 25 s on 16 vCPUs (Intel Xeon).", "Our DFT code, PBEsol+U single point with band energies (12 atoms, 256 k-points, bands at 97 k-points, spin-polarised): 22 s on 16 vCPUs (Intel Xeon).", "Our DFT code, PBEsol+U single point with band energies (12 atoms, 256 k-points, bands at 39 k-points, spin-polarised): 80 s on 4 vCPUs (Intel Xeon).", "Our DFT code, PBEsol+U DFPT Γ-point phonons, permittivity and Born charges with their ground state (12 atoms, 256 k-points, 256-point k-mesh for the field's response in a reduced basis, 1,152-point k-mesh for the sum of the electric susceptibility, spin-polarised): 11 min on 16 vCPUs (Intel Xeon).", "Together these used 17 vCPU-hours."]}}